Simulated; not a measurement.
{"series": "Ions by the loss of H from SiHX3, in the gas", "what_changes": "the ligand X", "about": "These values are gathered from the members' own records, and the series may have further members that aren't given here. A pair of members is compared in the methods that have both. The methods disagree on it if two put it in opposite orders, each by more than any stated margin, and it's otherwise too close to tell if one is within that margin. Signs are counted likewise. A percentage is null where the mean size is within the margin. Agreement between methods doesn't show that they're right.", "quantities": [{"quantity": "the threshold at 0 K of dissociative attachment, with the electron on what is lost, in eV", "methods_and_checks": ["A threshold is the least energy that an electron has to bring for the parts at rest, with no barrier or resonance calculated, and a negative one means that the step gives out energy. Single points in PySCF, in a triple-zeta basis with diffuse functions (quadruple zeta for CCSD(T)), on ωB97X-D3(BJ) structures, with a shared spin–orbit shift and, unless the value is vertical, zero-point energy. A member may never have been made. Each ion has the lowest form that any start reached. Other isomers weren't searched for, and may lie lower. Thresholds of attachment aren't checked against measurements."], "members": [{"member": "e⁻ + SiHMe3 → SiMe3 + H⁻ (X = Me)", "ωB97M-V": 3.29, "PBE0-D3(BJ)": 3.21, "r²SCAN-D4": 3.13, "B2GP-PLYP-D3(BJ)": 3.41, "CCSD(T)": 3.29}, {"member": "e⁻ + SiHEt3 → SiEt3 + H⁻ (X = Et)", "ωB97M-V": 3.29, "PBE0-D3(BJ)": 3.2, "r²SCAN-D4": 3.12, "B2GP-PLYP-D3(BJ)": 3.4, "CCSD(T)": 3.28}, {"member": "e⁻ + i-Si4H10 → Si(SiH3)3 + H⁻ (X = SiH3, silyl)", "ωB97M-V": 2.83, "PBE0-D3(BJ)": 2.81, "r²SCAN-D4": 2.71, "B2GP-PLYP-D3(BJ)": 2.97, "CCSD(T)": 2.85}, {"member": "e⁻ + SiHF3 → SiF3 + H⁻ (X = F)", "ωB97M-V": 3.52, "PBE0-D3(BJ)": 3.46, "r²SCAN-D4": 3.36, "B2GP-PLYP-D3(BJ)": 3.67, "CCSD(T)": 3.57}, {"member": "e⁻ + SiHCl3 → SiCl3 + H⁻ (X = Cl)", "ωB97M-V": 3.16, "PBE0-D3(BJ)": 3.1, "r²SCAN-D4": 3.0, "B2GP-PLYP-D3(BJ)": 3.3, "CCSD(T)": 3.22}, {"member": "e⁻ + SiHBr3 → SiBr3 + H⁻ (X = Br)", "ωB97M-V": 2.99, "PBE0-D3(BJ)": 2.93, "r²SCAN-D4": 2.83, "B2GP-PLYP-D3(BJ)": 3.12, "CCSD(T)": 3.04}, {"member": "e⁻ + SiH(NH2)3 → Si(NH2)3 + H⁻ (X = NH2, amido)", "ωB97M-V": 3.33, "PBE0-D3(BJ)": 3.24, "r²SCAN-D4": 3.14, "B2GP-PLYP-D3(BJ)": 3.46, "CCSD(T)": 3.36}, {"member": "e⁻ + SiH(NMe2)3 → Si(NMe2)3 + H⁻ (X = NMe2, dimethylamido)", "ωB97M-V": 3.29, "PBE0-D3(BJ)": 3.2, "r²SCAN-D4": 3.08, "B2GP-PLYP-D3(BJ)": 3.41}, {"member": "e⁻ + SiH(OH)3 → Si(OH)3 + H⁻ (X = OH, hydroxo)", "ωB97M-V": 3.39, "PBE0-D3(BJ)": 3.32, "r²SCAN-D4": 3.21, "B2GP-PLYP-D3(BJ)": 3.53, "CCSD(T)": 3.43}, {"member": "e⁻ + SiH(OMe)3 → Si(OMe)3 + H⁻ (X = OMe, methoxo)", "ωB97M-V": 3.41, "PBE0-D3(BJ)": 3.33, "r²SCAN-D4": 3.22, "B2GP-PLYP-D3(BJ)": 3.53, "CCSD(T)": 3.43}, {"member": "e⁻ + SiH(OEt)3 → Si(OEt)3 + H⁻ (X = OEt, ethoxo)", "ωB97M-V": 3.42, "PBE0-D3(BJ)": 3.33, "r²SCAN-D4": 3.22, "B2GP-PLYP-D3(BJ)": 3.54}], "agreement": {"margin": 0.05, "all methods": {"on_each_member's_sign": {"agree": 11, "disagree": 0}, "on_each_pair's_order": {"agree": 46, "disagree": 0, "too_close_to_tell": 9}}, "PBE0-D3(BJ) against ωB97M-V": {"on_each_member's_sign": {"agree": 11, "disagree": 0}, "on_each_pair's_order": {"agree": 46, "disagree": 0, "too_close_to_tell": 9}, "mean_difference": -0.0718, "mean_absolute_difference_as_percent_of_the_mean_size": 2.2, "mean_absolute_difference_in_changes_between_members_as_percent_of_their_mean_size": 10.2}, "r²SCAN-D4 against ωB97M-V": {"on_each_member's_sign": {"agree": 11, "disagree": 0}, "on_each_pair's_order": {"agree": 46, "disagree": 0, "too_close_to_tell": 9}, "mean_difference": -0.173, "mean_absolute_difference_as_percent_of_the_mean_size": 5.3, "mean_absolute_difference_in_changes_between_members_as_percent_of_their_mean_size": 12.7}, "B2GP-PLYP-D3(BJ) against ωB97M-V": {"on_each_member's_sign": {"agree": 11, "disagree": 0}, "on_each_pair's_order": {"agree": 46, "disagree": 0, "too_close_to_tell": 9}, "mean_difference": 0.129, "mean_absolute_difference_as_percent_of_the_mean_size": 4.0, "mean_absolute_difference_in_changes_between_members_as_percent_of_their_mean_size": 6.3}, "CCSD(T) against ωB97M-V": {"on_each_member's_sign": {"agree": 9, "disagree": 0}, "on_each_pair's_order": {"agree": 32, "disagree": 0, "too_close_to_tell": 4}, "mean_difference": 0.0289, "mean_absolute_difference_as_percent_of_the_mean_size": 1.0, "mean_absolute_difference_in_changes_between_members_as_percent_of_their_mean_size": 11.3}}}, {"quantity": "the threshold at 0 K of dissociative ionisation, in eV", "methods_and_checks": ["A threshold is the least energy that an electron has to bring for the parts at rest, with no barrier or resonance calculated, and a negative one means that the step gives out energy. Single points in PySCF, in a triple-zeta basis with diffuse functions (quadruple zeta for CCSD(T)), on ωB97X-D3(BJ) structures, with a shared spin–orbit shift and, unless the value is vertical, zero-point energy. A member may never have been made. Each ion has the lowest form that any start reached. Other isomers weren't searched for, and may lie lower. The check that follows covers only the members that are marked as within it. On 16 measured thresholds of dissociative ionisation (of halomethanes, three hydrides and three carbonyls), ωB97M-V is off by a mean of 0.25 eV (2.1%), which passes the limit of 3% that was set beforehand, as do its trends."], "members": [{"member": "e⁻ + SiHMe3 → SiMe3⁺ + H + 2 e⁻ (X = Me)", "ωB97M-V": 10.1, "PBE0-D3(BJ)": 10.03, "r²SCAN-D4": 10.1, "B2GP-PLYP-D3(BJ)": 10.08, "CCSD(T)": 10.27}, {"member": "e⁻ + SiHEt3 → SiEt3⁺ + H + 2 e⁻ (X = Et)", "ωB97M-V": 9.89, "PBE0-D3(BJ)": 9.79, "r²SCAN-D4": 9.87, "B2GP-PLYP-D3(BJ)": 9.86, "CCSD(T)": 10.05}, {"member": "e⁻ + i-Si4H10 → Si(SiH3)3⁺ + H + 2 e⁻ (X = SiH3, silyl)", "ωB97M-V": 10.73, "PBE0-D3(BJ)": 10.69, "r²SCAN-D4": 10.79, "B2GP-PLYP-D3(BJ)": 10.65, "CCSD(T)": 10.83}, {"member": "e⁻ + SiHF3 → SiF3⁺ + H + 2 e⁻ (X = F)", "ωB97M-V": 13.29, "PBE0-D3(BJ)": 13.28, "r²SCAN-D4": 13.29, "B2GP-PLYP-D3(BJ)": 13.28, "CCSD(T)": 13.37}, {"member": "e⁻ + SiHCl3 → SiCl3⁺ + H + 2 e⁻ (X = Cl)", "ωB97M-V": 11.68, "PBE0-D3(BJ)": 11.64, "r²SCAN-D4": 11.65, "B2GP-PLYP-D3(BJ)": 11.64, "CCSD(T)": 11.77}, {"member": "e⁻ + SiHBr3 → SiBr3⁺ + H + 2 e⁻ (X = Br)", "ωB97M-V": 11.29, "PBE0-D3(BJ)": 11.2, "r²SCAN-D4": 11.22, "B2GP-PLYP-D3(BJ)": 11.19, "CCSD(T)": 11.34}, {"member": "e⁻ + SiH(NH2)3 → Si(NH2)3⁺ + H + 2 e⁻ (X = NH2, amido)", "ωB97M-V": 9.31, "PBE0-D3(BJ)": 9.25, "r²SCAN-D4": 9.29, "B2GP-PLYP-D3(BJ)": 9.27, "CCSD(T)": 9.42}, {"member": "e⁻ + SiH(NMe2)3 → Si(NMe2)3⁺ + H + 2 e⁻ (X = NMe2, dimethylamido)", "ωB97M-V": 8.83, "PBE0-D3(BJ)": 8.77, "r²SCAN-D4": 8.77, "B2GP-PLYP-D3(BJ)": 8.72, "CCSD(T)": 8.84}, {"member": "e⁻ + SiH(OH)3 → Si(OH)3⁺ + H + 2 e⁻ (X = OH, hydroxo)", "ωB97M-V": 10.75, "PBE0-D3(BJ)": 10.71, "r²SCAN-D4": 10.74, "B2GP-PLYP-D3(BJ)": 10.72, "CCSD(T)": 10.85}, {"member": "e⁻ + SiH(OMe)3 → Si(OMe)3⁺ + H + 2 e⁻ (X = OMe, methoxo)", "ωB97M-V": 10.12, "PBE0-D3(BJ)": 10.08, "r²SCAN-D4": 10.11, "B2GP-PLYP-D3(BJ)": 10.02, "CCSD(T)": 10.18}, {"member": "e⁻ + SiH(OEt)3 → Si(OEt)3⁺ + H + 2 e⁻ (X = OEt, ethoxo)", "ωB97M-V": 9.86, "PBE0-D3(BJ)": 9.8, "r²SCAN-D4": 9.81, "B2GP-PLYP-D3(BJ)": 9.76}], "agreement": {"margin": 0.05, "all methods": {"on_each_member's_sign": {"agree": 11, "disagree": 0}, "on_each_pair's_order": {"agree": 52, "disagree": 0, "too_close_to_tell": 3}}, "PBE0-D3(BJ) against ωB97M-V": {"on_each_member's_sign": {"agree": 11, "disagree": 0}, "on_each_pair's_order": {"agree": 52, "disagree": 0, "too_close_to_tell": 3}, "mean_difference": -0.0555, "mean_absolute_difference_as_percent_of_the_mean_size": 0.5, "mean_absolute_difference_in_changes_between_members_as_percent_of_their_mean_size": 2.1}, "r²SCAN-D4 against ωB97M-V": {"on_each_member's_sign": {"agree": 11, "disagree": 0}, "on_each_pair's_order": {"agree": 52, "disagree": 0, "too_close_to_tell": 3}, "mean_difference": -0.0191, "mean_absolute_difference_as_percent_of_the_mean_size": 0.3, "mean_absolute_difference_in_changes_between_members_as_percent_of_their_mean_size": 2.8}, "B2GP-PLYP-D3(BJ) against ωB97M-V": {"on_each_member's_sign": {"agree": 11, "disagree": 0}, "on_each_pair's_order": {"agree": 52, "disagree": 0, "too_close_to_tell": 3}, "mean_difference": -0.06, "mean_absolute_difference_as_percent_of_the_mean_size": 0.6, "mean_absolute_difference_in_changes_between_members_as_percent_of_their_mean_size": 3.1}, "CCSD(T) against ωB97M-V": {"on_each_member's_sign": {"agree": 10, "disagree": 0}, "on_each_pair's_order": {"agree": 43, "disagree": 0, "too_close_to_tell": 2}, "mean_difference": 0.093, "mean_absolute_difference_as_percent_of_the_mean_size": 0.9, "mean_absolute_difference_in_changes_between_members_as_percent_of_their_mean_size": 3.8}}}, {"quantity": "the threshold at 0 K of dissociative attachment, with the electron on what remains, in eV", "methods_and_checks": ["A threshold is the least energy that an electron has to bring for the parts at rest, with no barrier or resonance calculated, and a negative one means that the step gives out energy. Single points in PySCF, in a triple-zeta basis with diffuse functions (quadruple zeta for CCSD(T)), on ωB97X-D3(BJ) structures, with a shared spin–orbit shift and, unless the value is vertical, zero-point energy. A member may never have been made. Each ion has the lowest form that any start reached. Other isomers weren't searched for, and may lie lower. Thresholds of attachment aren't checked against measurements."], "members": [{"member": "e⁻ + SiHMe3 → SiMe3⁻ + H (X = Me)", "ωB97M-V": 3.13, "PBE0-D3(BJ)": 3.08, "r²SCAN-D4": 3.12, "B2GP-PLYP-D3(BJ)": 3.14, "CCSD(T)": 3.09}, {"member": "e⁻ + SiHEt3 → SiEt3⁻ + H (X = Et)", "ωB97M-V": 2.99, "PBE0-D3(BJ)": 2.93, "r²SCAN-D4": 2.96, "B2GP-PLYP-D3(BJ)": 3.0, "CCSD(T)": 2.94}, {"member": "e⁻ + i-Si4H10 → Si(SiH3)3⁻ + H (X = SiH3, silyl)", "ωB97M-V": 1.05, "PBE0-D3(BJ)": 1.0, "r²SCAN-D4": 1.03, "B2GP-PLYP-D3(BJ)": 1.11, "CCSD(T)": 1.11}, {"member": "e⁻ + SiHF3 → SiF3⁻ + H (X = F)", "ωB97M-V": 1.74, "PBE0-D3(BJ)": 1.75, "r²SCAN-D4": 1.88, "B2GP-PLYP-D3(BJ)": 1.87, "CCSD(T)": 1.91}, {"member": "e⁻ + SiHCl3 → SiCl3⁻ + H (X = Cl)", "ωB97M-V": 0.9, "PBE0-D3(BJ)": 0.89, "r²SCAN-D4": 0.99, "B2GP-PLYP-D3(BJ)": 0.96, "CCSD(T)": 1.02}, {"member": "e⁻ + SiHBr3 → SiBr3⁻ + H (X = Br)", "ωB97M-V": 0.55, "PBE0-D3(BJ)": 0.53, "r²SCAN-D4": 0.61, "B2GP-PLYP-D3(BJ)": 0.58, "CCSD(T)": 0.64}, {"member": "e⁻ + SiH(NH2)3 → Si(NH2)3⁻ + H (X = NH2, amido)", "ωB97M-V": 3.28, "PBE0-D3(BJ)": 3.22, "r²SCAN-D4": 3.27, "B2GP-PLYP-D3(BJ)": 3.31, "CCSD(T)": 3.27}, {"member": "e⁻ + SiH(NMe2)3 → Si(NMe2)3⁻ + H (X = NMe2, dimethylamido)", "ωB97M-V": 2.93, "PBE0-D3(BJ)": 2.89, "r²SCAN-D4": 2.89, "B2GP-PLYP-D3(BJ)": 2.99, "CCSD(T)": 2.94}, {"member": "e⁻ + SiH(OH)3 → Si(OH)3⁻ + H (X = OH, hydroxo)", "ωB97M-V": 2.71, "PBE0-D3(BJ)": 2.7, "r²SCAN-D4": 2.79, "B2GP-PLYP-D3(BJ)": 2.8, "CCSD(T)": 2.79}, {"member": "e⁻ + SiH(OMe)3 → Si(OMe)3⁻ + H (X = OMe, methoxo)", "ωB97M-V": 2.64, "PBE0-D3(BJ)": 2.61, "r²SCAN-D4": 2.67, "B2GP-PLYP-D3(BJ)": 2.75, "CCSD(T)": 2.72}, {"member": "e⁻ + SiH(OEt)3 → Si(OEt)3⁻ + H (X = OEt, ethoxo)", "ωB97M-V": 2.59, "PBE0-D3(BJ)": 2.57, "r²SCAN-D4": 2.63, "B2GP-PLYP-D3(BJ)": 2.7}], "agreement": {"margin": 0.05, "all methods": {"on_each_member's_sign": {"agree": 11, "disagree": 0}, "on_each_pair's_order": {"agree": 51, "disagree": 0, "too_close_to_tell": 4}}, "PBE0-D3(BJ) against ωB97M-V": {"on_each_member's_sign": {"agree": 11, "disagree": 0}, "on_each_pair's_order": {"agree": 53, "disagree": 0, "too_close_to_tell": 2}, "mean_difference": -0.0309, "mean_absolute_difference_as_percent_of_the_mean_size": 1.5, "mean_absolute_difference_in_changes_between_members_as_percent_of_their_mean_size": 2.4}, "r²SCAN-D4 against ωB97M-V": {"on_each_member's_sign": {"agree": 11, "disagree": 0}, "on_each_pair's_order": {"agree": 53, "disagree": 0, "too_close_to_tell": 2}, "mean_difference": 0.03, "mean_absolute_difference_as_percent_of_the_mean_size": 2.2, "mean_absolute_difference_in_changes_between_members_as_percent_of_their_mean_size": 6.1}, "B2GP-PLYP-D3(BJ) against ωB97M-V": {"on_each_member's_sign": {"agree": 11, "disagree": 0}, "on_each_pair's_order": {"agree": 52, "disagree": 0, "too_close_to_tell": 3}, "mean_difference": 0.0636, "mean_absolute_difference_as_percent_of_the_mean_size": 2.9, "mean_absolute_difference_in_changes_between_members_as_percent_of_their_mean_size": 4.4}, "CCSD(T) against ωB97M-V": {"on_each_member's_sign": {"agree": 10, "disagree": 0}, "on_each_pair's_order": {"agree": 44, "disagree": 0, "too_close_to_tell": 1}, "mean_difference": 0.051, "mean_absolute_difference_as_percent_of_the_mean_size": 3.2, "mean_absolute_difference_in_changes_between_members_as_percent_of_their_mean_size": 7.2}}}]}